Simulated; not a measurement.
{"formula": "CuInHfSe4", "space_group": "Imma", "property": "relaxed structure and formation energy", "method": {"name": "r²SCAN", "program": "dft", "known_error": "On compounds other than oxides and halides in our tests, it missed measured formation enthalpies by 0.06 eV per atom and volumes by 1.6% on average. Its competing phases and elements may have used any of our builds. Put on one zero, their energies agreed within 0.13 meV per atom in nine of ten, but about one magnetic run in fifty ended in another state."}, "notes": ["A learned potential took the relaxation's first steps, and DFT finished it. No distortion of lower symmetry was looked for, except any that an order of spins or orbitals brings, so the crystal may be unstable against one.", "The values with spin–orbit coupling rest on a further run, with no atom moved. All the others leave it out.", "The hull is built from a list of measured and predicted phases of these elements, in the same method. Most of those were relaxed by a learned potential and then loosely by DFT, which in a few left the potential's cell as it was.", "In our tests the cohesive energies of 22 transition metals missed by 0.4 eV per atom on average, and a compound carries its elements' errors in proportion.", "A label such as Se1 counts that element's sites, in the structure's order.", "Our list of phases has no other structure of this formula, so none was compared.", "r²SCAN puts Cu's and Ag's filled d levels too high, so such a compound's gap is typically 0.6 to 1.1 eV too narrow, and can close."], "caution": "Some of these results are doubtful; see the notes after them.", "values": {"formation_energy_eV_per_atom": -0.927, "energy_above_hull_meV_per_atom": 58, "cohesive_energy_eV_per_atom": 4.18, "band_gap_eV": 0.33, "gap_is_direct": true, "least_direct_gap_eV": 0.33, "density_g_per_cm3": 6.71, "volume_Å3_per_atom": 23.79, "magnetic_order": "none", "formation_energy_with_spin_orbit_eV_per_atom": -0.925, "band_gap_with_spin_orbit_eV": 0.27, "least_direct_gap_with_spin_orbit_eV": 0.27, "dimensions_of_bonding": 3, "is_polar": false, "nearest_neighbours_Å": {"Cu–Se": 2.41, "Hf–Se": 2.68, "In–Se": 2.71}, "neighbours": {"Cu": "4 Se (2 at 2.41 and 2 at 2.45 Å) [CuSe₄ tetrahedron]", "In": "6 Se (4 at 2.71 and 2 at 2.86 Å) [InSe₆ octahedron, angles 87 to 93°]", "Hf": "6 Se (4 at 2.68 and 2 at 2.70 Å) [HfSe₆ octahedron]", "Se1": "1 Cu at 2.45 Å, 2 Hf at 2.68 Å and 1 In at 2.86 Å", "Se2": "1 Cu at 2.41 Å, 1 Hf at 2.70 Å and 2 In at 2.71 Å"}, "shortest_distances_of_other_pairs_Å": {"Hf–Hf": 3.82, "In–In": 3.88, "In–Hf": 3.91}, "lowest_mixture_of_other_formulas": [{"formula": "CuInSe2", "space_group": "I-42d", "share_of_atoms": 0.571, "formation_energy_eV_per_atom": -0.559, "structure_is_from": "the Materials Project"}, {"formula": "HfSe2", "space_group": "P-3m1", "share_of_atoms": 0.429, "formation_energy_eV_per_atom": -1.554, "structure_is_from": "the Materials Project"}], "energy_above_that_mixture_meV_per_atom": 58}, "structure": {"cell": {"a": 7.647, "b": 7.762, "c": 11.225}, "sites": [["Cu", "4e", 0, 0.25, 0.6196], ["In", "4a", 0, 0, 0], ["Hf", "4c", 0.25, 0.25, 0.25], ["Se", "8h", 0, 0.0081, 0.2543], ["Se", "8i", 0.2476, 0.25, 0.0094]], "relaxed_in": "r²SCAN", "before_relaxation": {"source": "a calculated one from the Alexandria database", "space_group": "Imma", "cell": {"a": 7.675, "b": 7.844, "c": 11.343}, "sites": [["Cu", "4e", 0, 0.25, 0.6202], ["In", "4a", 0, 0, 0], ["Hf", "4c", 0.25, 0.25, 0.25], ["Se", "8h", 0, 0.0096, 0.2554], ["Se", "8i", 0.2486, 0.25, 0.0106]]}}, "notes_on_the_results": {"notes": ["With a gap as narrow as this crystal's, r²SCAN can put the wrong valley lowest, as it does in Ge.", "Through its 4 Se, Cu shares corners with 6 In and 6 Hf. Through its 6 Se, In shares edges with 2 In and 4 Hf, and corners with 6 Cu. Through its 6 Se, Hf shares edges with 4 In and 2 Hf, and corners with 6 Cu.", "The formation energy is relative to fcc Cu, tetragonal In, hcp Hf and trigonal Se.", "No moments survive from a start with parallel spins.", "The band gap is direct, at Γ.", "Spin–orbit coupling changes the gap by at most a third, and on average narrows the direct gaps by under a third of the least one, so the bands are taken not to be inverted by it."]}, "run_times": {"relaxation_and_ground_state": ["The learned potential PET-MAD, first guess at the structure, which DFT may not use (14 atoms): 19 s on 4 vCPUs (AMD EPYC).", "r²SCAN single point, 6 runs (14 atoms): from 12 s (48 k-points, light settings) to 30 s (128 k-points) on 4 vCPUs (AMD EPYC), summing to 2.0 min.", "r²SCAN relaxation (14 atoms, 72 k-points, 6 steps): 12 s on 16 vCPUs (AMD EPYC).", "r²SCAN single point with band energies (14 atoms, 72 k-points, bands at 92 k-points): 17 s on 16 vCPUs (AMD EPYC).", "r²SCAN single point with band energies, 2 runs (14 atoms, 72 k-points, bands at 4 k-points): 19 s each on 4 vCPUs (AMD EPYC).", "r²SCAN+SOC single point with band energies, 2 runs (14 atoms, 48 k-points): 13 s (bands at 10 k-points) and 22 s (with a search for the band edges over many further k-points) on 16 vCPUs (AMD EPYC).", "Together these used 29 vCPU-minutes."]}}